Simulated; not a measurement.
{"formula": "Ti2Pd2Au2InAl", "space_group": "P-4m2", "property": "Mössbauer parameters", "of": {"nucleus": "197Au"}, "method": {"name": "r²SCAN", "program": "dft", "known_error": "Those of linear gold(I) were 11 to 38% too small, and those of square-planar gold(III) up to 1.9 mm/s off, most of all where the measured one is near zero. These runs use the DFT code's usual PAW data, as the ground state did."}, "notes": ["The hyperfine field rests on the calculated magnetic order, leaves out its orbital and dipolar parts, which can be as large, and isn't given as a value. It has hardly been tested at this nucleus, and may be several times off.", "Spin–orbit coupling is left out, which can move the gradients at and beside Au and In. In our tests it moved some heavy elements' by next to nothing, and Bi's in Bi₂Se₃ by over half.", "The gradients are those of the magnetic state, whose order, uneven filling of the orbitals or slight distortion can give a site a gradient or an asymmetry that the structure's symmetry forbids.", "The line was fitted to shifts from −1.47 to +2.45 mm/s, so one outside that range may be further off."], "caution": "The crystal's structure or ground state is in some doubt; see the notes after the results.", "structure": {"cell": {"a": 4.42, "c": 6.733}, "sites": [["Ti", "1a", 0, 0, 0], ["Ti", "1c", 0.5, 0.5, 0.5], ["Pd", "2g", 0, 0.5, 0.2775], ["Au", "2g", 0, 0.5, 0.7353], ["In", "1b", 0.5, 0.5, 0], ["Al", "1d", 0, 0, 0.5]], "relaxed_in": "r²SCAN", "starting_structure": "a calculated one from the Open Quantum Materials Database"}, "values": {"sites": {"Au": {"isomer_shift_mm_per_s": null, "quadrupole_splitting_mm_per_s": 0.36, "Vzz_1e21_V_per_m2": 3.4, "asymmetry": 0.21, "Vzz_axis": "at right angles to c", "contact_hyperfine_field_T": null}}}, "ground_state": {"method": "r²SCAN", "program": "dft", "energy_above_hull_meV_per_atom": 60, "magnetic_order": "ferromagnetic", "kind_of_order_is_decided_in_this_method": false}, "notes_on_the_results": {"notes": ["The parameters are for atoms at rest. Velocities are for the γ ray of 77.3 keV. The splitting has the sign of eQVzz, for the ground level's tabulated quadrupole moment Q of +547 mb (Stone, IAEA, INDC(NDS)-0833, 2021).", "At Au the isomer shift comes out as +3.99 mm/s.", "At Au the calculation gives a contact hyperfine field of −12.9 T, counted as positive along the crystal's net spin moment.", "By Löwdin's projections in the DFT code, Au's d orbitals hold 9.57 electrons, and dxy + dx²−y² − (dxz + dyz)/2 − dz² is 0.00, with z along the axis of Vzz. These counts move charge from anions to cations, so they compare only between sites with like neighbours, and to about 0.03 electron. A positive imbalance makes Vzz more positive, but uneven p orbitals, which aren't counted, often outweigh it.", "The isomer shift is against a source in Pt, from the density at the nucleus by a straight line that is fitted to the measured shifts of 12 sites. It misses those by nearly a fifth of their range, so the shift isn't given as a value.", "The remaining notes are on the crystal's structure and ground state.", "The magnetic order is undecided, since the lowest states are too close to rank with confidence. DFT often gives a metal weak moments that the real one lacks, so this one's may not be real."]}, "run_times": {"this_property": ["r²SCAN single point with electric field gradients (8 atoms, 3,042 k-points, spin-polarised): 68 s on 16 vCPUs (Intel Xeon).", "r²SCAN single point with electric field gradients on a coarser k-mesh as a check (8 atoms, 1,400 k-points, spin-polarised): 2.5 min on 4 vCPUs (Intel Xeon).", "r²SCAN single point (8 atoms, 640 k-points, spin-polarised): 2.4 min on 4 vCPUs (AMD EPYC).", "Together these used 37 vCPU-minutes."]}}